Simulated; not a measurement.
{"formula": "Cu3RhO6", "space_group": "R3", "property": "effective masses", "method": {"name": "r²SCAN without spin–orbit coupling or phonons, as the bare bands' conductivity masses, averaged over each edge's carriers at 300 K", "program": "The DFT code and BoltzTraP2 26.3.1", "known_error": "We have no test on magnets, whose masses depend strongly on the functional."}, "notes": ["A carrier's mass is the harmonic mean over directions.", "The distance to the next band is the least at one k-point, among the states within 0.1 eV of the edge.", "A density-of-states mass is that of one band with both spins which would hold as many carriers.", "The moments are held in their order, which a real crystal may have lost at 300 K. Another order, even of nearly the same energy, can halve or double a heavy mass.", "Coordinates of k are in the reciprocal axes of the conventional cell.", "The remaining notes are on the crystal's structure and ground state.", "r²SCAN can choose the wrong magnetic order, or give one to a crystal that really has none."], "caution": "Some of these results are doubtful; see the notes after them.", "values": {"electron_mass_mₑ": 1.9, "electron_masses_by_direction_mₑ": {"in the ab plane": 1.6, "along c": 3.3}, "electron_density_of_states_mass_mₑ": 5.7, "effective_density_of_conduction_states_at_300_K_per_cm3": 3.4e+20, "conduction_bottom_at": "near k = (0.61, −0.27, 0.33)", "distance_to_the_next_conduction_band_of_its_spin_eV": 0.22, "distance_to_the_conduction_bottom_of_the_other_spin_eV": 0.2, "hole_mass_mₑ": 1.8, "hole_masses_by_direction_mₑ": {"in the ab plane": 2.1, "along c": 1.4}, "hole_density_of_states_mass_mₑ": 4.0, "effective_density_of_valence_states_at_300_K_per_cm3": 2e+20, "valence_top_at": "near k = (0.16, 0.06, 0.97)", "distance_to_the_next_valence_band_of_its_spin_eV": 0.18, "distance_to_the_valence_top_of_the_other_spin_eV": 0.05}, "structure": {"cell": {"a": 5, "c": 13.481}, "sites": [["Cu", "3a", 0, 0, 0], ["Cu", "3a", 0, 0, 0.1998], ["Cu", "3a", 0, 0, 0.4952], ["Rh", "3a", 0, 0, 0.6934], ["O", "9b", 0.0066, 0.7004, 0.5962], ["O", "9b", 0.027, 0.3617, 0.7625]], "relaxed_in": "r²SCAN", "starting_structure": "a calculated one from the Alexandria database"}, "ground_state": {"method": "r²SCAN", "program": "dft", "energy_above_hull_meV_per_atom": 58, "magnetic_order": "ferrimagnetic"}, "notes_on_the_results": {"notes": ["HSE06 puts the conduction bottom near k = (0.22, 0.35, 0.45), so the electrons' masses may differ from these.", "The gap of these bands, 0.22 eV, is well under HSE06's, 1.06, but HSE06 can overstate the gaps of such compounds, so either may be the nearer.", "The real crystal may be a metal, without these band edges.", "The remaining notes are on the crystal's structure and ground state.", "Without a U, the gap in r²SCAN of a compound with moments on an open d shell can be several times too narrow."]}, "run_times": {"this_property": ["r²SCAN single point with band energies, 5 runs (10 atoms, 432 k-points, spin-polarised): from 13 s (bands at 112 k-points) to 43 s (bands at 320 k-points) on 16 vCPUs, summing to 2.0 min.", "r²SCAN single point with band energies (10 atoms, 432 k-points, bands at 2 k-points, spin-polarised): 34 s on 4 vCPUs (Intel Xeon).", "BoltzTraP2, band interpolation and Boltzmann transport (10 atoms, 10 bands, 613 irreducible k-points): 22 s on 4 vCPUs (AMD EPYC).", "Together these used 37 vCPU-minutes."]}}